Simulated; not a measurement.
{"formula": "KBH4", "space_group": "P4_2/nmc", "property": "spin–orbit splittings at the band edges", "method": {"name": "r²SCAN with spin–orbit coupling", "program": "dft", "known_error": "In our tests on 11 semiconductors with no atom heavier than tellurium, r²SCAN's split-off energies were typically 5% under the measured ones (in Carrier and Wei, arXiv:cond-mat/0403409), while its gaps are usually too narrow, and its spin splittings have had only one test against measurement (Sakano et al., arXiv:1205.3005)."}, "notes": ["The bands, and so the gap, were made self-consistent with spin–orbit coupling, with no atom moved.", "The crystal has an inversion, which with time reversal keeps every level twofold, so no band's spins are split.", "The remaining notes are on the crystal's structure and ground state.", "The gap in r²SCAN is typically 20 to 30% too narrow, by our tests."], "structure": {"origin_choice": 2, "cell": {"a": 4.676, "c": 6.555}, "sites": [["K", "2a", 0.75, 0.25, 0.75], ["B", "2b", 0.75, 0.25, 0.25], ["H", "8g", 0.25, 0.5362, 0.6423]], "relaxed_in": "r²SCAN", "starting_structure": "a measured one, of the deuterated compound, from the Crystallography Open Database"}, "values": {"r²SCAN_gap_without_the_coupling_eV": 6.54, "r²SCAN_gap_with_the_coupling_eV": 6.54, "valence_top_at": "Γ", "conduction_bottom_at": "M", "valence_spin_splitting_meV": 0, "valence_spin_splitting_coefficient_α_eV_Å": 0, "conduction_spin_splitting_meV": 0, "conduction_spin_splitting_coefficient_α_eV_Å": 0}, "ground_state": {"method": "r²SCAN", "program": "dft", "energy_above_hull_meV_per_atom": 0, "magnetic_order": "none"}, "notes_on_the_results": {"notes": ["Without the coupling, neither edge is a threefold level that lies clear of the other bands, so no split-off energy is given."]}, "run_times": {"this_property": ["r²SCAN+SOC single point with band energies (12 atoms, 64 k-points, with a search for the band edges over many further k-points): 6 s on 16 vCPUs (AMD EPYC)."]}}